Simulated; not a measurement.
{"material": "amorphous As₁₅Ge₆S₇₉", "nominal_atomic_percent": {"As": 15.0, "Ge": 6.0, "S": 79.0}, "how_its_cells_were_made": "A learned potential (a NEP) cooled 6 melts of about 100 atoms (starting temperature 1200 K) at 0.7 K/ps, under 0.3 GPa, and another, PET-MAD, annealed them. VASP, in r²SCAN+rVV10 without spin, then relaxed each glass's atoms and volume at 0 K. The melts were cooled under a load, which was chosen to bring six trial glasses near their measured densities. So fast a quench leaves more disorder than a real glass has, and the composition may really crystallise or unmix.", "cell": "Number 6 of 6. One cell's values scatter about the glass's.", "atoms_in_the_cell": {"As": 14, "Ge": 6, "S": 77}, "structure": {"method": "A learned potential's quench, last relaxed in r²SCAN+rVV10 by our DFT code.", "cubic_cell_side_angstrom": 13.807, "positions_angstrom": {"As": [[10.76, 4.87, 4.05], [6.97, 13.38, 2.73], [12.49, 11.5, 4.26], [11.41, 1.78, 0.31], [13.07, 4.96, 1.21], [4.46, 2.4, 11.57], [3.6, 8.67, 9.31], [2.09, 11.67, 10.54], [9.79, 9.08, 1.89], [1.25, 11.5, 2.07], [3.24, 0.7, 6.37], [10.47, 7.53, 5.77], [7.79, 4.34, 12.03], [1.73, 4.07, 12.91]], "Ge": [[0.74, 9.6, 5.42], [3.68, 0.28, 3.06], [2.38, 6.67, 5.72], [3.33, 3.52, 4.37], [12.09, 11.04, 0.1], [12.46, 11.92, 10.63]], "S": [[4.47, 0.02, 8.18], [13.12, 3.32, 2.83], [2.2, 2.18, 11.73], [6.28, 9.59, 4.32], [0.1, 11.58, 6.12], [9.99, 2.7, 1.89], [6.26, 3.79, 9.18], [12.34, 8.82, 13.63], [6.97, 6.31, 11.34], [4.47, 2.59, 6.02], [9.03, 6.31, 4.51], [7.67, 3.05, 6.24], [7.95, 2.55, 4.29], [7.8, 13.66, 7.82], [12.22, 3.71, 13.3], [12.03, 5.87, 5.66], [0.22, 10.36, 10.85], [8.35, 0.5, 4.31], [3.1, 12.64, 1.45], [10.68, 11.22, 1.84], [9.57, 8.98, 8.62], [8.27, 3.43, 1.1], [9.51, 3.76, 6.87], [4.09, 6.21, 7.09], [4.27, 5.74, 1.91], [10.92, 11.92, 12.23], [4.05, 12.96, 4.94], [4.75, 4.38, 0.34], [2.52, 9.41, 13.14], [8.65, 5.23, 0.11], [3.68, 5.25, 12.66], [6.04, 12.6, 7.68], [1.14, 13.34, 9.28], [6.94, 12.58, 13.47], [13.05, 1.53, 1.86], [7.63, 9.55, 1.29], [13.32, 4.71, 10.11], [5.26, 10.4, 11.74], [9.87, 7.09, 7.96], [6.61, 5.78, 9.33], [2.24, 1.97, 3.16], [0.55, 4.56, 8.33], [5.03, 4.75, 3.5], [10.59, 11.54, 5.64], [0.81, 5.6, 11.4], [4.27, 3.34, 9.53], [13.37, 2.23, 6.27], [13.49, 0.1, 10.61], [0.82, 2.57, 7.88], [8.58, 13.26, 9.7], [1.76, 9.38, 1.19], [5.09, 13.39, 13.07], [9.54, 4.01, 10.56], [5.53, 1.26, 2.36], [2.8, 9.79, 4.56], [10.3, 8.53, 13.55], [6.62, 8.41, 2.66], [10.5, 2.34, 7.99], [0.07, 12.34, 0.3], [5.66, 9.12, 10.18], [8.13, 0.02, 0.78], [11.45, 6.13, 2.22], [8.96, 11.14, 4.52], [0.89, 7.88, 6.86], [4.89, 0.18, 11.1], [1.53, 4.78, 4.88], [12.98, 9.3, 3.85], [8.17, 0.97, 11.04], [4.65, 9.34, 13.37], [9.85, 2.12, 11.34], [2.88, 7.84, 3.88], [7.92, 9.53, 5.52], [11.72, 1.14, 6.84], [11.61, 9.59, 8.53], [11.49, 11.61, 8.64], [2.94, 10.73, 8.62], [4.67, 8.16, 7.37]]}}, "density": {"method": "The volume that VASP's r²SCAN+rVV10 gave after the learned potential's quench.", "known_error": "It was about 4% under the measured density in 32 chalcogenide glasses and films.", "g_per_cm3": 2.49}, "thermal_conductivity": {"method": "Calculated by the harmonic theory of Allen and Feldman, in r²SCAN+rVV10 without spin, by our plane-wave PAW DFT code. That relaxed the cell's atoms again at its volume, to 0.003 eV/Å, and found its force constants by perturbation theory, at 300 eV and Γ. They were interpolated to 4×4×4 wavevectors, with the long-ranged forces of the Born charges. A mode's diffusivity sums its couplings to the others by the heat flux, and we gave that sum's delta function a Gaussian's standard deviation of 0.62 meV, which is four spacings of the lower half of the modes. The modes have Bose–Einstein statistics, and the structure is frozen at every temperature. Anharmonicity, the long free paths of sound waves, any electrons' heat and a film's interfaces are left out.", "known_error": "It usually reads low, and it failed its check on changes. For about 35 chalcogenide glasses and films at room temperature, it gave a median of about 0.75 of the measured value, and 0.6 to 1.15 for eight in ten. Most bulk selenides read about 0.7, as did Ge₂Sb₂Te₅, the best-measured film, while one laboratory's films and two Te-rich glasses mostly read high. It followed the changes among bulk Ge–Ga–Se glasses, but among like tellurides it did worse than assuming none. Other temperatures are unchecked, and many such glasses soften or crystallise below 600 K.", "at_300_k_w_per_m_k": 0.152, "along_x_y_and_z_at_300_k_w_per_m_k": [0.147, 0.118, 0.19], "by_temperature_w_per_m_k": {"100 K": 0.13, "150 K": 0.142, "200 K": 0.147, "250 K": 0.15, "300 K": 0.152, "400 K": 0.154, "500 K": 0.155, "600 K": 0.155}}, "dielectric_response": {"method": "Perturbation theory in r²SCAN+rVV10 by our DFT code, on one shifted k-point, with the ions' part from the harmonic modes at Γ. One soft mode can dominate that part in a cell.", "known_error": "These weren't checked against measurements, and defect levels in a quenched cell's gap can inflate them. In 99 chalcogenide cells the electronic constant was a median 6% above that of a method in VASP, and the static one 9%.", "electronic_dielectric_constant": 4.97, "static_dielectric_constant": 5.96, "mean_born_charges_e": {"As": 1.64, "Ge": 2.58, "S": -0.5}}, "run_times": ["r²SCAN+rVV10 relaxation, perturbation theory with a field and Allen–Feldman sums in our DFT code (97 atoms): 553 s on 16 vCPUs (AMD EPYC)."]}